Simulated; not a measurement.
{"what": "The passage of one Cr atom through monolayer h-BN with a single B vacancy whose 3 rim atoms are replaced by O.", "series": ["Metals through monolayer h-BN with a single B vacancy whose 3 rim atoms are replaced by O (the metal changes)", "Cr through openings in monolayer h-BN (the opening changes)"], "method": "Plane-wave PAW DFT in our DFT code, with a smooth cutoff about 540 eV, Gaussian smearing of 0.01 eV, a dipole correction and a search for lower electronic states at each minimum and top. Structures, and every value that names no other method, are from r²SCAN+rVV10 on Γ alone, at its own lattice constant. The values of HSE06+rVV10, rev-vdW-DF2, RPBE are single points at those structures, and not their own minima or saddles. HSE06's rVV10 has our DFT code's own fitted damping. RPBE has no dispersion. The periodic cell is neutral, with one guest, and the sheet free-standing, with no substrate, metal film or field. Energies are static, with no zero-point or thermal terms, and with collinear spin and no spin–orbit coupling.", "search": "The learned potential PET-MAD-S 1.6 proposed the structures: it dropped the atom on up to ten spots of each face (or of one, where they're alike) and put it at 16 random places in the sheet, all within 2.3 Å of the defect's middle, and relaxed 12 ways through, of which 1 had its minima relaxed in DFT. The minima and tops given here were then relaxed in r²SCAN+rVV10, with every atom free and the cell fixed, the tops by a climbing elastic band. The atom was also dropped into the widest channel in r²SCAN+rVV10 itself. The path is the lowest over all those hops, which may be joined through copies by symmetry. Hops that looked far lower than the highest weren't climbed. No path was tried on which the atom stays behind in place of one of the sheet's, so a lower route may exist.", "lab_check": "The barriers are unchecked, as we found no measured one for a metal's passage through a known opening. Against related measurements, mostly on supported sheets or bulk crystals, r²SCAN+rVV10 missed two of our marks. Taking a top under the free atom's energy plus 0.3 eV as passable, it gave 4 of 5 reported outcomes (3 of them inferred with DFT's help), but not the only one that was blocked, Au at bilayer silica. For K on graphene it gave a binding 46% (0.46 eV) stronger, and a height just over 7% lower, than those on graphite, against marks of 25% and 7%. It met our marks on 6 bond lengths in graphene's holes (1.2% off on average; 4 are EXAFS fits of N-doped carbon powders) and on adatoms' sites and magnetism (5 of 6 right, but not Co's site).", "known_errors": "The search can miss a lower path or minimum. A second one, with other random starts and twice the effort, moved 5 of 58 random cases' barriers by over 0.1 eV: one down by 0.4 eV (53%), and four up by 8 to 14%. Another learned potential led DFT to a barrier over 0.1 eV lower in 2 of 27 (by 4 to 5%), and to such a deeper minimum in 1 of 28 (by 7% of its binding). Cells about twice as large moved 10 barriers by 0.05 eV on average (1.5% of their mean, but 45% of the smallest), and their binding energies by up to 7%, though the cases that depend most on the k-mesh weren't among them. In 4 cases VASP, on the same structures, differed by up to 0.02 eV in the barrier (at most 8%) and up to 0.13 eV in the binding energy (29% of that one).", "definitions": "A minimum counts if the guest has pulled none of the sheet's atoms from its place and lies within 3.1 Å of the defect's axis, or else only where no other was found. A landing is the lowest such one that an atom dropped from that side relaxed into, which can lie within the sheet, or at which the proposed paths stopped at over 0.5 Å from the middle on that side, if the way from there has the same top. A barrier is the path's top over that landing, so it leaves out the energy to get away again afterwards. The binding energy is the free atom's and the empty sheet's, less that of the deepest minimum that counts, which needn't lie on the path. A height is over the sheet's middle plane, as that lies about the atom. The solid metal is antiferromagnetic bcc Cr.", "empty_sheet": {"cell": "O3B35N33", "unstrained_lattice_constant_A": 2.499, "faces_are_alike": true, "widest_straight_channel_radius_to_the_nuclei_A": 1.54, "buckling_A": 0.01, "cell_moment_muB": {"r²SCAN+rVV10": 0.0, "HSE06+rVV10": 0.0, "rev-vdW-DF2": 0.0, "RPBE": 0.0}, "highest_filled_and_lowest_empty_level_from_the_upper_vacuum_eV": {"r²SCAN+rVV10": [-6.14, -0.83], "HSE06+rVV10": [-6.69, -1.02]}, "about": "This is the lowest form that was found from starts near the plain cut. One whose atoms have hopped to other sites could be lower.", "largest_move_as_the_opening_relaxed_A": 0.1}, "free_atom_moment_muB": {"r²SCAN+rVV10": 6.0, "HSE06+rVV10": 6.0, "rev-vdW-DF2": 6.0, "RPBE": 6.0}, "outcome": "In r²SCAN+rVV10 the cell's moment is 6 μB at the upper landing and 4 at the top, so the barrier assumes that the spin changes freely on the way.", "energies": {"barrier_from_above_eV": {"r²SCAN+rVV10": 2.47, "HSE06+rVV10": 2.59, "rev-vdW-DF2": 2.35, "RPBE": 2.32}, "binding_energy_eV": {"r²SCAN+rVV10": 0.46, "HSE06+rVV10": 0.29, "rev-vdW-DF2": 0.35, "RPBE": -0.22}, "top_over_the_free_atom_eV": {"r²SCAN+rVV10": 2.01, "HSE06+rVV10": 2.3, "rev-vdW-DF2": 2.0, "RPBE": 2.54}, "deepest_minimum_over_the_solid_metal_eV": {"r²SCAN+rVV10": 3.29}, "top_over_the_solid_metal_eV": {"r²SCAN+rVV10": 5.76}, "deepest_minimum_over_an_adatom_on_the_perfect_sheet_eV": {"r²SCAN+rVV10": -0.2, "HSE06+rVV10": -0.1, "rev-vdW-DF2": -0.1, "RPBE": 0.08}, "top_over_an_adatom_on_the_perfect_sheet_eV": {"r²SCAN+rVV10": 2.27, "HSE06+rVV10": 2.49, "rev-vdW-DF2": 2.24, "RPBE": 2.41}}, "agreement": {"barrier_from_above": "The 4 functionals span 0.27 eV (11% of r²SCAN+rVV10's value), and agree on the sign.", "binding_energy": "The 4 functionals span 0.68 eV (148% of r²SCAN+rVV10's value), and differ in sign.", "top_over_the_free_atom": "The 4 functionals span 0.54 eV (27% of r²SCAN+rVV10's value), and agree on the sign."}, "rates": {"about": "log₁₀ of the passages a second of an atom at the upper landing, by Arrhenius's law with an assumed, and not calculated, attempt frequency of 10¹³ per second. It leaves out getting away on the far side, and the atom's leaving by easier ways.", "at_100_C": {"r²SCAN+rVV10": -20.4, "HSE06+rVV10": -22.0, "rev-vdW-DF2": -18.7, "RPBE": -18.3, "spread_in_decades": 3.6}, "at_400_C": {"r²SCAN+rVV10": -5.5, "HSE06+rVV10": -6.4, "rev-vdW-DF2": -4.6, "RPBE": -4.4, "spread_in_decades": 2.0}}, "landing_from_above": {"height_A": 1.92, "nearest_neighbours_A": {"O": [2.44, 2.44, 2.44]}, "guest_hirshfeld_moment_muB": 5.51, "guest_bader_charge_e": 0.14, "largest_move_of_a_sheet_atom_A": 0.07, "cell_moment_muB": {"r²SCAN+rVV10": 6.0, "HSE06+rVV10": 6.0, "rev-vdW-DF2": 6.0, "RPBE": 6.0}, "highest_filled_and_lowest_empty_level_from_the_upper_vacuum_eV": {"r²SCAN+rVV10": [-3.09, -1.56], "HSE06+rVV10": [-3.34, -1.72]}}, "top_of_the_path": {"height_A": 1.37, "nearest_neighbours_A": {"O": [1.92, 2.06]}, "guest_hirshfeld_moment_muB": 4.53, "guest_bader_charge_e": 0.84, "sheet_bonds_opened": ["B–O from 1.37 to 1.99 Å"], "largest_move_of_a_sheet_atom_A": 1.4, "cell_moment_muB": {"r²SCAN+rVV10": 4.0, "HSE06+rVV10": 4.0, "rev-vdW-DF2": 4.0, "RPBE": 4.0}, "highest_filled_and_lowest_empty_level_from_the_upper_vacuum_eV": {"r²SCAN+rVV10": [-3.5, -2.29], "HSE06+rVV10": [-3.82, -1.82]}, "energy_of_bending_the_sheet_alone_eV": 4.03}, "path": {"about": "From above to below, in r²SCAN+rVV10. Energies count from the landing from above, and the images' include the smearing's entropy.", "steps": [{"minimum_eV": 0.0, "height_A": 1.92, "nearest_neighbours_A": {"O": [2.44, 2.44, 2.44]}}, {"hop": "climbed", "top_eV": 2.47, "images_height_A": [1.92, 1.86, 1.37, 0.77, 0.65, 0.23, -1.0, -1.65, -1.92], "images_eV": [0.0, 0.15, 2.47, 0.85, 0.89, 1.18, 1.63, 0.26, 0.0], "images_cell_moment_muB": [6.0, 6.0, 4.0, 4.0, 4.0, 4.0, 4.0, 6.0, 6.0], "its_dips_relaxed": [{"minimum_eV": 0.78, "height_A": 0.79, "nearest_neighbours_A": {"O": [1.87, 2.07, 2.2], "B": [2.11, 2.38]}}]}, {"minimum_eV": 0.0, "height_A": -1.92, "nearest_neighbours_A": {"O": [2.44, 2.44, 2.44]}}], "crosses_this_far_from_the_axis_A": 0.6}, "structures": {"about": "Cartesian positions in Å, from r²SCAN+rVV10, of the guest and of 24 of the sheet's atoms about its way.", "cell": [[14.996, 0.0, 0.0], [-7.498, 12.987, 0.0], [0.0, 0.0, 14.0]], "empty": ["O 1.34 -0.77 0.00", "B -1.22 2.17 0.00", "O 0.00 1.54 0.00", "N -1.25 3.62 0.00", "B 1.27 -2.14 0.00", "N 2.51 -2.89 0.00", "B 2.49 -0.03 0.00", "N 3.76 -0.73 0.00", "B 1.22 2.17 0.00", "N 2.46 1.42 0.00", "B 0.00 4.34 0.00", "N 1.25 3.62 0.00", "B 3.76 -2.17 0.00", "B 3.72 2.15 0.00", "N -3.76 -0.73 0.00", "B -3.76 -2.17 0.00", "N -2.51 -2.89 0.00", "B -2.49 -0.03 0.00", "O -1.34 -0.77 0.00", "B -3.72 2.15 0.00", "N -2.46 1.42 0.00", "B 0.00 -4.30 0.00", "B -1.27 -2.14 0.00", "N 0.00 -2.84 0.00"], "landing_from_above": ["Cr 0.00 0.00 1.96", "O 1.34 -0.77 0.07", "B -1.23 2.18 0.03", "O 0.00 1.54 0.07", "N -1.25 3.62 0.00", "B 1.28 -2.15 0.03", "N 2.51 -2.89 0.00", "B 2.50 -0.03 0.03", "N 3.76 -0.73 0.00", "B 1.23 2.18 0.03", "N 2.46 1.42 0.01", "B 0.00 4.34 0.00", "N 1.25 3.62 0.00", "B 3.76 -2.17 0.00", "B 3.73 2.15 0.00", "N -3.76 -0.73 0.00", "B -3.76 -2.17 0.00", "N -2.51 -2.89 0.00", "B -2.50 -0.03 0.03", "O -1.34 -0.77 0.07", "B -3.73 2.15 0.00", "N -2.46 1.42 0.01", "B 0.00 -4.30 0.00", "B -1.28 -2.15 0.03", "N 0.00 -2.84 0.01"], "top_of_the_path": ["Cr 0.14 -0.33 1.60", "O 1.38 -0.78 0.01", "B -1.25 2.17 0.24", "O 0.00 1.53 0.24", "N -1.25 3.61 0.10", "B 1.29 -2.19 -0.01", "N 2.53 -2.90 -0.10", "B 2.55 -0.02 -0.06", "N 3.78 -0.73 -0.15", "B 1.23 2.18 0.07", "N 2.47 1.42 -0.01", "B 0.00 4.33 0.02", "N 1.25 3.61 0.01", "B 3.77 -2.18 -0.14", "B 3.74 2.16 -0.06", "N -3.77 -0.72 0.11", "B -3.75 -2.16 0.00", "N -2.51 -2.88 -0.04", "B -2.58 -0.04 0.58", "O -1.71 -0.76 1.35", "B -3.73 2.15 0.16", "N -2.48 1.43 0.34", "B 0.00 -4.30 0.03", "B -1.27 -2.11 -0.05", "N 0.01 -2.83 0.06"]}, "run_times": ["relaxation with r²SCAN+rVV10 in our DFT code (2 atoms): 4 s on 8 vCPUs (AMD EPYC).", "starting structures, relaxed by the learned potential PET-MAD-S 1.6 (71 atoms): 59 s on 4 vCPUs (AMD EPYC).", "r²SCAN+rVV10 relaxations in our DFT code, with searches for lower electronic states, 10 runs (71 to 72 atoms): 30 to 180 s each on 16 vCPUs (AMD EPYC, Intel Xeon).", "a search for resting places and paths, by the learned potential PET-MAD-S 1.6 (72 atoms): 884 s on 8 vCPUs (AMD EPYC).", "r²SCAN+rVV10 climbing elastic band in our DFT code, with a search for lower electronic states at its top (72 atoms): 1,096 s on 16 vCPUs (AMD EPYC).", "single points in our DFT code, with searches for lower electronic states, by r²SCAN+rVV10, rev-vdW-DF2, RPBE, 4 runs (1 to 72 atoms): 54 to 232 s each on 16 vCPUs (AMD EPYC, Intel Xeon).", "HSE06+rVV10 single point in our DFT code, started from r²SCAN+rVV10's, with searches for lower electronic states, 4 runs (1 to 72 atoms): 17 to 22 s each on one H200.", "single points in our DFT code, with searches for lower electronic states, by r²SCAN+rVV10 (71 atoms): 42 s on 16 vCPUs (AMD EPYC).", "r²SCAN+rVV10 relaxation of the solid metal in our DFT code (2 atoms): 28 s on 8 vCPUs (AMD EPYC)."]}